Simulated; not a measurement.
{"title": "The residual resistivity of amorphous Ru30Si45O25", "composition, at.%": {"Ru": 30.0, "Si": 45.0, "O": 25.0}, "series": ["The residual resistivity of amorphous Ru–Si–O with Ru:Si about 2:3", "The residual resistivity of amorphous Ru–Si–O with about 25 at.% O"], "method": "The Kubo–Greenwood formula, summed by our own script on the levels and velocities of plane-wave PAW DFT in VASP 6.6.1, in r²SCAN, PBEsol and LDA, all on structures that PBEsol relaxed at 520 eV on 2×2×2 k-points. Each method has one self-consistent run on each cell, on 8 other inequivalent k-points, at 400 eV, with a Gaussian smearing of 0.1 eV and the PBE PAW datasets O, Si and Ru. The runs have no spin, and no moments were tried. A periodic cell conducts perfectly by itself, so each one's conductivity, as a mean over directions, was summed with an added scattering rate η of 0.1 to 0.5 eV (a Lorentzian's half width), and fitted to 1/(ρ + aη) + cη. The result is the cells' mean ρ, and the extrapolation is our own. The atoms are at rest, so it leaves out phonons, as well as grain boundaries, surfaces, spin–orbit coupling and localisation beyond the cell.", "structures found by": "Three glasses of 140 atoms in a cube were quenched on the learned potential PET-MAD-XS, which has no spin, with every mass set to 40 u. Each random packing was held at 4200 K for 4 ps, cooled to 1260 K at a fixed volume, in 20 ps, and then further at zero pressure. The learned potential PET-MAD relaxed its atoms, and PBEsol then relaxed those and its volume. That is a far faster quench than any real one, and a deposited film may be less dense, differently ordered, partly crystalline or of several phases.", "our tests": "We haven't tested the size of the glass's cell, or the speed of its quench.", "lab check": "This method missed its lab check on glasses. r²SCAN (or PBEsol, for one with moments) was off by a factor of 1.5 on average, where our limit for passing is 1.35, against the measured resistivities of 14 amorphous alloys of transition metals with Si, Al or N. It was too low for 12 of them, and sevenfold too low for the richest in Si. It also put two of Ti with Si in the wrong order, among three pairs that differ only in composition. All were of two elements, only one had N, and none had Cu, Ru, Rh, Ir, B, C, O or two transition metals.", "doubts": ["In our lab check, glasses with 65% of Si or more came out too low, by up to sevenfold.", "Some of these results are doubtful; see the notes after them."], "results": {"r²SCAN": {"the residual resistivity, in µΩ·cm": 828, "the same from each cell alone, µΩ·cm": [767, 791, 926], "the same from η of 0.2 to 0.6 eV, µΩ·cm": 781, "states at the Fermi level, per eV and atom": 0.25}, "PBEsol": {"the residual resistivity, in µΩ·cm": 747, "the same from each cell alone, µΩ·cm": [702, 721, 816], "the same from η of 0.2 to 0.6 eV, µΩ·cm": 704, "states at the Fermi level, per eV and atom": 0.28}, "LDA": {"the residual resistivity, in µΩ·cm": 734, "the same from each cell alone, µΩ·cm": [694, 709, 800], "the same from η of 0.2 to 0.6 eV, µΩ·cm": 693, "states at the Fermi level, per eV and atom": 0.28}}, "the methods' range, as % of their mean": 12, "each element's rough share of the states at the Fermi level within the atoms' spheres, in r²SCAN, %": {"Ru": 90, "Si": 8, "O": 2}, "the relaxed cells, in PBEsol": {"density, g/cm³": 5.71, "shortest and typical distance from an atom of the first element to the nearest of the second, Å": {"O–O": [2.39, 2.54], "O–Ru": [2.09, 3.33], "O–Si": [1.59, 1.64], "Ru–Ru": [2.48, 2.76], "Ru–Si": [2.22, 2.33], "Si–Si": [2.34, 2.66]}}, "the first cell": {"vectors, Å": [[12.458, 0.0, 0.0], [0.0, 12.458, 0.0], [0.0, 0.0, 12.458]], "atoms, Å": [["O", 1.17, 0.1, 6.41], ["O", 7.12, 9.59, 3.26], ["O", 4.25, 12.36, 0.47], ["O", 4.92, 0.93, 5.89], ["O", 8.88, 1.05, 5.42], ["O", 4.56, 9.68, 0.83], ["O", 1.38, 9.73, 4.63], ["O", 8.95, 10.81, 5.79], ["O", 2.15, 10.24, 0.04], ["O", 6.44, 8.91, 5.62], ["O", 3.3, 0.29, 10.57], ["O", 7.48, 11.82, 9.86], ["O", 0.59, 0.18, 3.8], ["O", 6.36, 11.11, 12.09], ["O", 3.28, 0.65, 7.98], ["O", 5.78, 0.99, 11.04], ["O", 11.95, 1.86, 5.53], ["O", 2.28, 11.0, 9.01], ["O", 2.15, 0.58, 1.84], ["O", 9.3, 0.96, 7.95], ["O", 2.28, 7.28, 4.28], ["O", 11.15, 11.88, 5.49], ["O", 4.77, 7.41, 2.78], ["O", 3.37, 8.68, 9.04], ["O", 5.53, 8.12, 10.42], ["O", 4.02, 9.2, 4.6], ["O", 6.69, 12.12, 7.36], ["O", 4.73, 10.65, 6.53], ["O", 2.5, 9.2, 2.35], ["O", 5.23, 2.17, 8.98], ["O", 5.83, 11.55, 2.28], ["O", 6.47, 11.68, 4.75], ["O", 1.71, 9.42, 7.12], ["O", 6.92, 9.63, 8.38], ["O", 5.0, 11.28, 9.22], ["Si", 7.68, 4.37, 2.25], ["Si", 4.91, 5.22, 11.43], ["Si", 8.63, 1.96, 6.82], ["Si", 9.61, 9.12, 10.47], ["Si", 10.47, 0.84, 9.1], ["Si", 8.94, 5.82, 12.03], ["Si", 9.58, 12.05, 4.89], ["Si", 2.03, 3.2, 10.35], ["Si", 4.18, 1.0, 11.75], ["Si", 0.53, 1.15, 11.59], ["Si", 5.24, 11.14, 0.84], ["Si", 11.4, 3.55, 7.85], ["Si", 5.75, 6.14, 5.97], ["Si", 2.22, 4.08, 1.61], ["Si", 7.87, 8.32, 8.04], ["Si", 7.42, 4.2, 4.93], ["Si", 1.51, 1.15, 7.65], ["Si", 1.29, 6.85, 10.48], ["Si", 7.48, 1.56, 2.16], ["Si", 4.88, 7.08, 1.14], ["Si", 4.81, 9.02, 6.05], ["Si", 12.46, 0.37, 5.29], ["Si", 3.55, 11.95, 9.2], ["Si", 11.18, 6.73, 10.43], ["Si", 11.61, 3.42, 5.17], ["Si", 0.68, 10.13, 11.81], ["Si", 7.25, 8.24, 4.34], ["Si", 2.33, 5.79, 7.46], ["Si", 11.55, 5.27, 0.63], ["Si", 0.76, 6.52, 4.52], ["Si", 4.84, 4.36, 1.6], ["Si", 5.66, 11.93, 6.09], ["Si", 2.08, 3.8, 5.62], ["Si", 5.42, 5.34, 8.65], ["Si", 7.1, 12.42, 11.39], ["Si", 5.58, 2.81, 10.53], ["Si", 10.58, 7.98, 1.42], ["Si", 10.88, 10.73, 2.21], ["Si", 8.72, 4.15, 8.56], ["Si", 0.66, 9.05, 5.93], ["Si", 8.45, 2.92, 11.27], ["Si", 9.52, 9.28, 6.03], ["Si", 10.95, 10.6, 8.86], ["Si", 1.31, 6.33, 1.68], ["Si", 3.02, 9.03, 0.78], ["Si", 4.37, 4.41, 4.38], ["Si", 7.08, 11.3, 3.3], ["Si", 0.53, 0.6, 2.23], ["Si", 1.85, 9.43, 8.78], ["Si", 10.44, 1.73, 1.98], ["Si", 11.1, 4.09, 2.9], ["Si", 3.92, 2.36, 7.99], ["Si", 3.94, 7.64, 10.26], ["Si", 6.83, 7.26, 10.99], ["Si", 12.27, 7.25, 8.11], ["Si", 2.61, 8.89, 3.92], ["Si", 12.07, 3.53, 11.17], ["Si", 8.95, 11.14, 0.42], ["Si", 6.53, 11.17, 8.67], ["Si", 8.16, 7.0, 2.18], ["Si", 2.15, 1.83, 0.73], ["Si", 9.11, 6.48, 5.91], ["Si", 5.49, 2.48, 5.54], ["Ru", 4.24, 4.3, 6.7], ["Ru", 8.55, 8.06, 0.04], ["Ru", 10.36, 5.85, 7.99], ["Ru", 9.59, 7.92, 4.11], ["Ru", 8.9, 9.53, 2.16], ["Ru", 1.9, 3.45, 7.98], ["Ru", 9.54, 11.5, 10.62], ["Ru", 10.62, 1.76, 11.26], ["Ru", 6.27, 6.08, 3.53], ["Ru", 6.83, 3.48, 7.23], ["Ru", 11.65, 6.46, 2.75], ["Ru", 9.2, 5.37, 3.64], ["Ru", 6.7, 5.89, 0.52], ["Ru", 6.66, 3.2, 0.45], ["Ru", 6.03, 3.07, 3.27], ["Ru", 11.5, 7.54, 5.83], ["Ru", 0.91, 4.31, 3.67], ["Ru", 0.23, 5.17, 6.5], ["Ru", 0.07, 1.96, 9.29], ["Ru", 8.66, 1.03, 0.19], ["Ru", 9.11, 12.24, 2.62], ["Ru", 9.15, 2.58, 3.72], ["Ru", 12.09, 11.79, 10.5], ["Ru", 11.34, 12.43, 0.67], ["Ru", 3.15, 5.39, 9.78], ["Ru", 3.71, 3.24, 12.06], ["Ru", 9.61, 3.79, 0.92], ["Ru", 3.38, 5.83, 2.81], ["Ru", 10.22, 8.63, 8.12], ["Ru", 0.22, 5.02, 9.33], ["Ru", 3.01, 6.89, 12.29], ["Ru", 12.42, 2.77, 1.14], ["Ru", 7.08, 4.72, 10.37], ["Ru", 12.46, 7.43, 0.0], ["Ru", 12.41, 8.84, 10.0], ["Ru", 1.27, 4.87, 12.05], ["Ru", 9.55, 4.04, 6.23], ["Ru", 10.9, 9.78, 12.38], ["Ru", 4.2, 7.12, 7.58], ["Ru", 8.83, 6.97, 9.84], ["Ru", 10.04, 4.51, 10.46], ["Ru", 7.56, 6.04, 7.62]]}, "notes_on_the_results": {"doubts": ["Above about 300 µΩ·cm, localisation and the functionals' too small gaps matter, so the true value may be far higher.", "Its elements have begun to part, on the scale of the whole cell, so the value may depend on the cell's size."]}, "run_times": ["melting and quenching, on the learned potential PET-MAD-XS, 3 runs (140 atoms): 740 to 796 s each on 4 vCPUs (Intel Xeon).", "relaxations with the learned potential PET-MAD, and not DFT, 3 runs (140 atoms): 28 to 66 s each on 4 vCPUs (AMD EPYC).", "PBEsol relaxation, in VASP, 9 runs (140 atoms): 336 to 2,510 s each on 32 vCPUs (AMD EPYC, Intel Xeon).", "r²SCAN single point with optical matrix elements, in VASP, 3 runs (140 atoms): 880 to 1,297 s each on 32 vCPUs (AMD EPYC).", "PBEsol single point with optical matrix elements, in VASP, 3 runs (140 atoms): 641 to 906 s each on 32 vCPUs (AMD EPYC).", "LDA single point with optical matrix elements, in VASP, 3 runs (140 atoms): 468 to 758 s each on 32 vCPUs (AMD EPYC, Intel Xeon)."]}